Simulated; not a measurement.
{"formula": "Ba3OTe2", "space_group": "Pnma", "property": "electric field gradients and quadrupole couplings", "method": {"name": "r²SCAN+rVV10", "program": "dft", "known_error": "In our tests on 74 crystals, 83 quadrupole couplings of various elements lay typically 10% from the measured ones, and within 25% four times in five, though small ones can be far off."}, "notes": ["The gradients are for atoms at rest. Vzz is the tensor's principal value of largest size. A coupling is the size of eQVzz/h, for the isotope's tabulated quadrupole moment Q (Stone, IAEA, INDC(NDS)-0833, 2021). A site's number counts its element's sites in the structure's order.", "Spin–orbit coupling is left out, which can move the gradients at and beside Te. In our tests it moved some heavy elements' by next to nothing, and Bi's in Bi₂Se₃ by over half.", "The remaining notes are on the crystal's structure and ground state.", "The gap in r²SCAN+rVV10 is typically 20 to 30% too narrow, by our tests.", "With spin–orbit coupling a gap in r²SCAN+rVV10 is usually too narrow, so it needn't be nearer the real one than the gap without."], "caution": "The crystal's structure or ground state is in some doubt; see the notes after the results.", "structure": {"cell": {"a": 9.733, "b": 4.755, "c": 18.842}, "sites": [["Ba", "4c", 0.0188, 0.25, 0.1045], ["Ba", "4c", 0.1441, 0.25, 0.573], ["Ba", "4c", 0.3225, 0.25, 0.7631], ["O", "4c", 0.3669, 0.25, 0.6333], ["Te", "4c", 0.249, 0.25, 0.9523], ["Te", "4c", 0.4201, 0.25, 0.2118]], "relaxed_in": "r²SCAN+rVV10", "starting_structure": "a calculated one from the Alexandria database"}, "values": {"sites": {"Ba1": {"Vzz_1e21_V_per_m2": -17.1, "asymmetry": 0.21, "isotope": "137Ba", "quadrupole_coupling_size_MHz": 97.3, "highest_NQR_line_MHz": 49.0}, "Ba2": {"Vzz_1e21_V_per_m2": -7.21, "asymmetry": 0.47, "isotope": "137Ba", "quadrupole_coupling_size_MHz": 41.1, "highest_NQR_line_MHz": 21.3}, "Ba3": {"Vzz_1e21_V_per_m2": -10.6, "asymmetry": 0.13, "isotope": "137Ba", "quadrupole_coupling_size_MHz": 60.5, "highest_NQR_line_MHz": 30.4}, "O": {"Vzz_1e21_V_per_m2": 0.94, "asymmetry": 0.62, "Vzz_axis": "along b", "isotope": "17O", "quadrupole_coupling_size_MHz": 0.585, "highest_NQR_line_MHz": 0.165}, "Te1": {"Vzz_1e21_V_per_m2": -4.73, "asymmetry": 0.8}, "Te2": {"Vzz_1e21_V_per_m2": 2.37, "asymmetry": 0.52}}}, "ground_state": {"method": "r²SCAN+rVV10", "program": "dft", "energy_above_hull_meV_per_atom": 47, "magnetic_order": "none"}, "notes_on_the_results": {"notes": ["By Löwdin's projections, O's p orbital along the axis of Vzz holds 1.65 electrons, and the two across it 1.66 each on average. These counts move charge from anions to cations, so they compare only between sites with like neighbours, and to about 0.03 electron. In our tests an imbalance of under 0.2 electron followed the gradient poorly.", "The remaining notes are on the crystal's structure and ground state.", "The ground state's band edges weren't searched for again with spin–orbit coupling, so its gap with that may be too wide."]}, "run_times": {"this_property": ["r²SCAN+rVV10 single point with electric field gradients (24 atoms, 40 k-points): 24 s on 16 vCPUs (AMD EPYC).", "r²SCAN+rVV10 single point (24 atoms, 40 k-points): 36 s on 16 vCPUs (AMD EPYC).", "Together these used 16 vCPU-minutes."]}}